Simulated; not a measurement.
{"formula": "CsCaF3", "space_group": "Pm-3m", "property": "lattice thermal conductivity", "of": {"temperature_K": 300}, "method": {"name": "the phonons' Boltzmann equation with three-phonon, four-phonon and isotope scattering, and wave-like tunnelling between branches, on forces from r²SCAN", "program": "The DFT code, phono3py 4.13 and FourPhonon 1.3, with our own scripts for the force constants", "known_error": "In our test of r²SCAN near 300 K on 7 crystals with such strongly damped phonons, it was typically a factor of 1.4 from the measured value, and mostly too low."}, "notes": ["The crystal is taken as perfectly ordered, and any mixing of its elements on one kind of site, as in a solid solution, would usually lower the conductivity, and greatly if their masses differ widely.", "The conductivity is a mean over directions, for the perfect lattice as it is at 0 K, whether or not that survives to this temperature.", "The force constants were fitted to the forces in 74 randomly displaced supercells, with Born charges found by perturbation theory with r²SCAN.", "The strongest bonds set the cubic forces' share, which says little of a loosely held atom.", "The carriers' medians are weighted by the heat that each mode carries, and that of the free path needn't be the product of the other two. These medians follow whichever modes still carry the heat, so more scattering can raise them.", "Branches are counted from the lowest at each wavevector.", "The phonons' mesh has 2,197 wavevectors, and a listed mode's share of the heat is that of all its equivalent wavevectors together. The modes nearest Γ also stand for the longer waves that the mesh misses, so their shares, and those of the lowest frequencies, depend on the mesh. The four-phonon rates are sampled at random, so the lifetime and share of a mode that is scattered mostly that way can be far off.", "Tunnelling between branches is in the conductivity, and is left out of the shares of the heat and of the medians.", "Wavevectors q are in the reciprocal axes of the conventional cell.", "The remaining notes are on the crystal's structure and ground state.", "The gap of a halide in r²SCAN is typically 25 to 35% too narrow, by our tests."], "caution": "Some of these results are doubtful; see the notes after them.", "structure": {"cell": {"a": 4.517}, "sites": [["Cs", "1a", 0, 0, 0], ["Ca", "1b", 0.5, 0.5, 0.5], ["F", "3c", 0, 0.5, 0.5]], "relaxed_in": "r²SCAN", "starting_structure": "a calculated one from the Materials Project"}, "values": {"conductivity_W_per_m_K": 2.9, "isotopically_pure_conductivity_W_per_m_K": 2.9, "conductivity_in_100_nm_grains_W_per_m_K": 2.6, "frequency_below_which_heat_is_carried_in_100_nm_grains_cm-1": {"50%": 196, "90%": 282}, "percent_of_heat_by_the_lowest_three_branches_in_100_nm_grains": 26, "lattice_thermal_diffusivity_mm2_per_s": 1.4, "isochoric_heat_capacity_MJ_per_m3_K": 2.06, "heat_carriers": {"median_free_path_nm": 4.4, "median_speed_km_per_s": 2.9, "median_lifetime_ps": 1.1, "percent_of_heat_capacity_that_carries_half_the_heat": 5.3}, "frequency_below_which_heat_is_carried_cm-1": {"50%": 183, "90%": 278}, "percent_of_heat_by_frequency_cm-1": {"0 to 50": 27, "50 to 100": 7, "100 to 150": 9, "150 to 200": 14, "200 to 250": 25, "250 to 300": 12, "over 300": 5}, "percent_of_heat_by_branch": {"1": 10, "2": 9, "3": 13, "4": 2, "5": 3, "6": 2, "7 to 15": 60}, "modes_that_carry_the_most_heat": [{"branch": 3, "at": "q = (1/13, 0, 0)", "equivalent_wavevectors": 6, "frequency_cm-1": 28, "speed_km_per_s": 4.5, "lifetime_ps": 26, "percent_of_heat": 4.5}, {"branch": 3, "at": "q = (1/13, 1/13, 0)", "equivalent_wavevectors": 12, "frequency_cm-1": 36, "speed_km_per_s": 4.0, "lifetime_ps": 15, "percent_of_heat": 3.6}, {"branch": 1, "at": "q = (1/13, 1/13, 0)", "equivalent_wavevectors": 12, "frequency_cm-1": 19, "speed_km_per_s": 2.3, "lifetime_ps": 23, "percent_of_heat": 1.9}, {"branch": 1, "at": "q = (1/13, 0, 0)", "equivalent_wavevectors": 6, "frequency_cm-1": 14, "speed_km_per_s": 2.4, "lifetime_ps": 37, "percent_of_heat": 1.9}, {"branch": 2, "at": "q = (1/13, 0, 0)", "equivalent_wavevectors": 6, "frequency_cm-1": 14, "speed_km_per_s": 2.4, "lifetime_ps": 37, "percent_of_heat": 1.9}, {"branch": 2, "at": "q = (1/13, 1/13, 0)", "equivalent_wavevectors": 12, "frequency_cm-1": 24, "speed_km_per_s": 2.7, "lifetime_ps": 17, "percent_of_heat": 1.8}, {"branch": 9, "at": "q = (6/13, 5/13, 3/13)", "equivalent_wavevectors": 48, "frequency_cm-1": 202, "speed_km_per_s": 5.0, "lifetime_ps": 1.3, "percent_of_heat": 1.3}, {"branch": 1, "at": "q = (2/13, 1/13, 0)", "equivalent_wavevectors": 24, "frequency_cm-1": 30, "speed_km_per_s": 2.2, "lifetime_ps": 12, "percent_of_heat": 1.2}], "heat_capacity_weighted_anharmonic_linewidth_percent_of_frequency": 4.7, "cubic_forces_at_classical_thermal_displacements_percent_of_harmonic": 22, "four_phonon_percent_of_heat_carrying_phonons_scattering": 18, "tunnelling_percent_of_conductivity": 10}, "ground_state": {"method": "r²SCAN", "program": "dft", "energy_above_hull_meV_per_atom": 0, "magnetic_order": "none"}, "notes_on_the_results": {"notes": ["The conductivity would be 23% higher without four-phonon scattering, and 1% lower in the relaxation-time approximation.", "Our own correction for the longest sound waves, which phono3py's mesh samples poorly, gives 6% of the conductivity.", "The grains' walls are taken to scatter every phonon. The conductivity in grains includes 0.29 W/(m K) of tunnelling, which was calculated again with the walls' scattering added to the modes' widths.", "Tunnelling isn't calculated again for the mean values without four-phonon scattering and with one isotope of each element, but is held at 0.29 W/(m K).", "By the fitted force constants, the lowest optical mode at Γ is 95 cm⁻¹, with 42% of its kinetic energy on Cs, 40% on F and 18% on Ca; and the lowest mode of the waves that double the cell, at M, is 59 cm⁻¹, with 100% of its kinetic energy on Cs. A mode can be low because its atoms are heavy, so these shares needn't show which atom is held most loosely.", "At 300 K its phonons are strongly damped. Heat then also shifts their frequencies, which is left out, and can change the value by a third or more.", "A separate calculation of its harmonic spectrum, by frozen waves, found no imaginary mode at its own wavevectors."]}, "run_times": {"this_property": ["Drawing of randomly displaced supercells: 1 s on 4 vCPUs (Intel Xeon).", "r²SCAN single point, 76 runs: from 7 s (20 atoms, 6 k-points) to 19 s (25 atoms, 12 k-points) on 4 vCPUs (AMD EPYC), summing to 15 min.", "r²SCAN single point, 2 runs (30 atoms, 18 k-points): 9 to 10 s each on 16 vCPUs (AMD EPYC).", "r²SCAN DFPT permittivity and Born charges with their ground state (5 atoms, 5×5×5 k-mesh, further k-points of its own for the field's response): 6 s on 4 vCPUs (AMD EPYC).", "phono3py and FourPhonon, phonon Boltzmann transport with three-phonon scattering and randomly sampled four-phonon processes, after a fit of force constants to given forces (5 atoms, 2,197 three-phonon q-points): 1.7 min on 16 vCPUs (AMD EPYC).", "Together these used 94 vCPU-minutes."]}}